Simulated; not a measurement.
{"formula": "Sr4Ga2Si5", "space_group": "P2/m", "property": "relaxed structure and formation energy", "method": {"name": "r²SCAN", "program": "dft", "known_error": "On alloys and other crystals with few anions or none in our tests, it missed measured formation enthalpies by 0.05 eV per atom and volumes by 1.5% on average. Its competing phases and elements may have used any of our builds. Put on one zero, their energies agreed within 0.13 meV per atom in nine of ten, but about one magnetic run in fifty ended in another state."}, "notes": ["A learned potential took the relaxation's first steps, and DFT finished it. No distortion of lower symmetry was looked for, except any that an order of spins or orbitals brings, so the crystal may be unstable against one.", "The hull is built from a list of measured and predicted phases of these elements, in the same method. Most of those were relaxed by a learned potential and then loosely by DFT, which in a few left the potential's cell as it was.", "The states at the Fermi level are averaged over about 0.1 eV.", "A label such as Sr1 counts that element's sites, in the structure's order.", "The formation energy is relative to fcc Sr (ferromagnetic in r²SCAN, unlike the real metal; the moments lower that metal by about 8 meV per Sr atom), α-Ga and diamond Si.", "Our list of phases has no other structure of this formula, so none was compared."], "values": {"formation_energy_eV_per_atom": -0.403, "energy_above_hull_meV_per_atom": 114, "cohesive_energy_eV_per_atom": 3.69, "band_gap_eV": 0.0, "states_at_fermi_level_per_eV_per_atom": 0.32, "unenhanced_sommerfeld_coefficient_mJ_per_K2_per_mol_of_atoms": 0.76, "density_g_per_cm3": 3.82, "volume_Å3_per_atom": 24.92, "magnetic_order": "none", "dimensions_of_bonding": 3, "is_polar": false, "nearest_neighbours_Å": {"Si–Si": 2.38, "Ga–Ga": 2.41, "Sr–Si": 3.17}, "neighbours": {"Sr1": "8 Si (6 at 3.26 to 3.48 and 2 at 3.95 Å), 4 Ga (2 at 3.46 and 2 at 3.48 Å) and 2 Sr at 3.86 and 3.95 Å", "Sr2": "8 Si at 3.17 to 3.38 Å, 2 Ga at 3.30 Å and 3 Sr (1 at 3.86, 1 at 3.88 and 1 at 3.95 Å)", "Ga": "1 Ga at 2.41 Å, 2 Si at 2.42 and 2.43 Å and 6 Sr (2 at 3.30, 2 at 3.46 and 2 at 3.48 Å)", "Si1": "4 Si (2 at 2.95 and 2 at 3.06 Å) and 8 Sr (4 at 3.26 and 4 at 3.95 Å)", "Si2": "1 Si at 2.41 Å, 1 Ga at 2.42 Å (Si–Si–Ga 115°) and 6 Sr (2 at 3.23, 2 at 3.26 and 2 at 3.48 Å) [1 more Si at 3.06 Å]", "Si3": "2 Si at 2.38 and 2.95 Å, 1 Ga at 2.43 Å and 6 Sr (2 at 3.17, 2 at 3.36 and 2 at 3.38 Å)"}, "lowest_mixture_of_other_formulas": [{"formula": "SrGaSi", "space_group": "P-6m2", "share_of_atoms": 0.545, "formation_energy_eV_per_atom": -0.552, "structure_is_from": "the Materials Project"}, {"formula": "SrSi2", "space_group": "P4_132", "share_of_atoms": 0.273, "formation_energy_eV_per_atom": -0.424, "structure_is_from": "the Materials Project"}, {"formula": "SrSi", "space_group": "Cmcm", "share_of_atoms": 0.182, "formation_energy_eV_per_atom": -0.547, "structure_is_from": "the Materials Project"}], "energy_above_that_mixture_meV_per_atom": 114}, "structure": {"cell": {"a": 7.226, "b": 4.707, "c": 8.081, "beta": 94}, "sites": [["Sr", "2m", 0.2257, 0, 0.352], ["Sr", "2m", 0.2656, 0, 0.8675], ["Ga", "2n", 0.4196, 0.5, 0.6254], ["Si", "1b", 0, 0.5, 0], ["Si", "2n", 0.0851, 0.5, 0.6338], ["Si", "2n", 0.3986, 0.5, 0.1098]], "relaxed_in": "r²SCAN", "before_relaxation": {"source": "a calculated one from the Alexandria database", "space_group": "P2/m", "cell": {"a": 7.209, "b": 4.729, "c": 8.097, "beta": 93.88}, "sites": [["Sr", "2m", 0.2259, 0, 0.3531], ["Sr", "2m", 0.2658, 0, 0.8669], ["Ga", "2n", 0.4202, 0.5, 0.6275], ["Si", "1b", 0, 0.5, 0], ["Si", "2n", 0.0819, 0.5, 0.6369], ["Si", "2n", 0.3938, 0.5, 0.1075]]}}, "notes_on_the_results": {"notes": ["No moments survive from a start with parallel spins."]}, "run_times": {"relaxation_and_ground_state": ["The learned potential PET-MAD, first guess at the structure, which DFT may not use (11 atoms): 11 s on 4 vCPUs (AMD EPYC).", "r²SCAN single point, 2 runs (11 atoms): 6 s (120 k-points, light settings) and 23 s (32 k-points, spin-polarised) on 4 vCPUs (Intel Xeon).", "r²SCAN single point, 2 runs (11 atoms): 8 s (324 k-points) and 10 s (120 k-points, spin-polarised, light settings) on 16 vCPUs.", "r²SCAN relaxation (11 atoms, 144 k-points, 5 steps): 7 s on 16 vCPUs (AMD EPYC).", "r²SCAN single point with band energies (11 atoms, 180 k-points, bands at 228 k-points): 10 s on 16 vCPUs (AMD EPYC).", "Together these used 12 vCPU-minutes."]}}